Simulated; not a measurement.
{"formula": "Ca4RhO6", "space_group": "R-3c", "property": "magnetic moments under pressure", "method": {"name": "r²SCAN, from cells of slightly less and more volume with the shape and atoms relaxed, at 0 K", "program": "dft", "known_error": "In our tests of r²SCAN on three strongly magnetic metals, the net moment's fall with pressure was within 12% of the measured one in two of them, but three times too small in YFe₂, and in 29 crystals whose d ln m/d ln V was 1 or more, another meta-GGA found no magnetic order in half, and typically differed by a factor of two in the rest."}, "notes": ["The remaining notes are on the crystal's structure and ground state.", "Without a U, r²SCAN can turn an insulating oxide or halide with moments into a metal.", "r²SCAN can give a metal moments that are too large, or that the real one lacks, and can choose the wrong order."], "caution": "The crystal's structure or ground state is in some doubt; see the notes after the results.", "values": {"log_moment_slope_with_log_volume": 0.11, "hydrostatic_bulk_modulus_GPa": 119}, "structure": {"cell": {"a": 9.282, "c": 11.134}, "sites": [["Ca", "6a", 0, 0, 0.25], ["Ca", "18e", 0.364, 0, 0.25], ["Rh", "6b", 0, 0, 0], ["O", "36f", 0.0315, 0.1911, 0.3961]], "relaxed_in": "r²SCAN", "starting_structure": "a calculated one from the Alexandria database"}, "ground_state": {"method": "r²SCAN", "program": "dft", "energy_above_hull_meV_per_atom": 15, "magnetic_order": "ferromagnetic", "kind_of_order_is_decided_in_this_method": false}, "notes_on_the_results": {"notes": ["With 2% less and more volume (steps of 0.02 in ln V), and the shape and atoms relaxed, in the same magnetic order, the pressure changes by +2.49 and −2.28 GPa, which is a bulk modulus of 119 GPa. Each 1% of volume changes a by 0.38% and c by 0.23%.", "The integral of the spin density's size, which is 0.10 μB per atom, changes by −0.23% when squeezed and by +0.22% when stretched, so d ln m/d ln V is 0.11. The net moment doesn't change.", "The remaining notes are on the crystal's structure and ground state.", "The magnetic order is undecided, since the lowest states are too close to rank with confidence.", "A distortion to a lower symmetry strains the crystal by up to 0.9% and shifts atoms by up to 0.03 Å, which is averaged out in the structure that is given.", "The ground state leaves out spin–orbit coupling, which is strong on Rh, and can change or remove the moments, and with them the order and any gap."]}, "run_times": {"this_property": ["r²SCAN relaxation in a fixed cell, 9 runs (44 atoms, 160 k-points, spin-polarised): from 86 s (2 steps) to 4.8 min (6 steps) on 16 vCPUs (AMD EPYC), summing to 28 min."]}}